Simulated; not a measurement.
{"material": "amorphous SiO₂/largely crystalline HfO₂ with an oxide layer of 75% Na and 25% Ta", "family": "dipole layers between amorphous silica and largely crystalline hafnia", "design": {"dopant": "Na", "codopant": "Ta", "share": 25}, "added_cations_1e14_per_cm2": {"Na": 5.44, "Ta": 1.81}, "method": "Learned potentials made this structure. NEP89 quenched the two films, and PET-MAD relaxed them, and then, with every mass set to 25 u, melted the middle of the stack at 5000 K, held it at 3200 K for 4.5 ps, cooled it to 1400 K in 9 ps and then to 100 K, and relaxed it. r²SCAN at 500 eV (PAW, Γ point, dipole correction) then relaxed it for up to 12 steps, towards 0.12 eV/Å. Atoms tagged 0 stayed where the potentials put them, and those tagged 2 moved as one body. The undoped stacks' and crystalline oxides' values were calculated beforehand in the DFT code, with the same PAW files. A threshold shift is the vacuum step of a blank, which is the same stack with a layer of HfO₂, less this stack's.", "check_against_measurements": "This method missed its check: for six elements, differences between mean shifts were 0.32 V off, where 0.25 was allowed and predicting no change gives 0.44. That supports a large change's direction, and not its size. The other quantities are unchecked. No measured shift was compared for Na.", "limits": "There is no silicon channel, gate metal or fixed charge, and the layer was put at the interface by hand. The potentials have no explicit long-range electrostatics. PET-MAD's energies favour large dipoles more than r²SCAN's do, so it probably exaggerates differences between layers. The slab's free faces can set its gap. The melt's height is fixed by an assumed volume for each oxide, which the added thickness mostly repeats.", "note": "This is one small glass. Its step scatters from glass to glass by 0.6 to 1.2 V, depending on the layer, so only the mean of many is a prediction. A state's shares are as the DFT code divides it among the atoms, and another division would give other shares.", "zero_of_the_shifts": "The blank only adds HfO₂ to HfO₂, which should shift nothing, yet its vacuum step lies 0.26 ± 0.05 V from that of the stack with no layer, for an unknown cause. So the zero of these shifts is unsure by about that much, and those from the blank were mostly more negative than the measured ones.", "threshold_shift_of_all_cells_V": {"mean": -1.334, "standard_error": 0.088, "cells": 127, "mean_from_the_stack_with_no_layer": -1.066}, "r2SCAN": {"vacuum_step_hafnia_less_silica_eV": -0.972, "slab_gap_eV": 4.312, "highest_filled_state_shares": {"Si": 0.0, "O": 0.95, "Hf": 0.03, "Na": 0.01, "Ta": 0.01}, "lowest_empty_state_shares": {"Si": 0.0, "O": 0.37, "Hf": 0.14, "Na": 0.0, "Ta": 0.49}, "threshold_shift_V": -0.945, "largest_force_left_eV_per_angstrom": 0.66, "dopants": {"Na": {"effective_coordination_number": 4.27, "oxygen_bond_angstrom": 2.367, "share_of_its_oxygens_on_Si": 0.54, "share_of_its_oxygens_on_Hf": 0.5}, "Ta": {"effective_coordination_number": 5.69, "oxygen_bond_angstrom": 1.977, "share_of_its_oxygens_on_Si": 0.17, "share_of_its_oxygens_on_Hf": 0.83}}, "Si_O_Si_bridges": 47, "oxygens_on_one_Si": 4, "O_O_bonds": 0}, "structure_from_the_learned_potentials": {"cell_angstrom": [10.5, 10.5, 28.0], "elements": "Si Si O O Si O Si O O O O O Si O O O Si O O O O Si O O Si O O O O O Si O O O O O O Si O O Si O O O Si O O O O O O Si O Si O O O Si O Si Si O Si Si Si Si Si O Si O Si O O O O Hf O Hf O O Hf O O Hf Hf Hf O Hf Hf O Hf O O O O O O O O Hf Hf O O O Hf Hf O Hf O O O O O Hf O O Hf Hf O O O Hf O O O O O Hf O O O Hf Hf O O O O Hf Hf Hf O O O O O Na Na Na Na O Ta O O O O O O Na Na Ta", "tags": "1110110010101001010011110011100110001110111001110010000001111010000001102221222211111211211112222121222122122211211222111121112111222122112121211111111111111111", "positions_angstrom": [[9.988, 7.29, 11.235], [0.803, 4.509, 11.189], [9.393, 7.713, 9.775], [8.092, 8.083, 7.517], [0.222, 2.823, 8.79], [9.299, 7.679, 12.619], [3.524, 4.917, 7.542], [3.116, 3.634, 6.598], [2.206, 9.823, 10.18], [4.098, 6.416, 5.05], [3.9, 3.225, 11.068], [0.769, 2.7, 5.621], [1.429, 9.583, 11.589], [2.774, 8.664, 6.02], [2.64, 6.227, 7.183], [7.669, 1.73, 9.474], [5.498, 5.743, 5.683], [0.565, 4.153, 9.593], [1.29, 6.825, 5.095], [4.812, 10.078, 5.614], [4.598, 8.498, 10.036], [3.916, 4.82, 10.577], [2.296, 5.057, 11.353], [4.339, 0.518, 10.666], [6.309, 0.128, 5.809], [5.06, 5.32, 7.189], [5.445, 8.312, 12.604], [4.323, 6.238, 11.393], [3.197, 4.855, 9.091], [6.863, 2.955, 7.252], [2.055, 2.389, 6.577], [5.175, 2.108, 8.972], [2.243, 9.51, 12.937], [10.346, 6.828, 7.436], [1.585, 2.335, 8.136], [8.13, 5.674, 8.53], [0.322, 0.274, 11.87], [7.613, 2.567, 10.88], [6.177, 2.19, 11.54], [6.619, 6.899, 5.626], [10.259, 1.708, 11.412], [10.27, 1.677, 9.809], [6.749, 6.846, 10.594], [3.594, 10.123, 8.05], [2.75, 7.057, 5.789], [10.204, 5.705, 11.149], [5.544, 4.741, 9.816], [8.719, 1.939, 11.895], [6.418, 1.572, 5.049], [9.166, 7.465, 5.195], [7.852, 4.16, 10.647], [3.431, 10.082, 6.443], [10.021, 4.987, 5.684], [7.791, 7.989, 5.909], [2.642, 0.963, 6.079], [6.151, 4.342, 5.075], [6.517, 0.387, 7.394], [5.337, 7.519, 11.196], [0.919, 8.061, 11.238], [3.747, 9.858, 9.682], [4.857, 2.042, 10.567], [9.66, 3.036, 7.604], [7.031, 5.375, 9.849], [9.029, 7.041, 8.356], [10.364, 6.546, 5.825], [6.956, 3.012, 5.619], [6.589, 1.735, 8.279], [8.534, 3.008, 5.222], [9.867, 3.431, 6.03], [0.549, 3.049, 11.973], [10.1, 6.938, 13.941], [7.341, 9.453, 5.356], [5.994, 7.306, 22.944], [8.386, 9.055, 20.937], [3.186, 0.306, 22.892], [5.705, 3.756, 17.396], [5.665, 2.056, 21.133], [9.803, 0.302, 21.422], [5.993, 0.307, 22.945], [3.137, 9.057, 20.935], [8.258, 4.95, 15.684], [1.863, 9.252, 16.938], [6.766, 2.006, 17.226], [2.946, 2.083, 18.697], [0.057, 3.572, 17.474], [7.138, 9.055, 22.522], [9.517, 5.439, 17.318], [8.063, 1.894, 18.824], [4.552, 7.306, 21.418], [4.27, 3.765, 19.246], [2.959, 9.04, 18.728], [4.284, 0.4, 19.133], [7.049, 3.78, 18.946], [5.665, 5.555, 21.132], [3.136, 2.057, 20.935], [0.744, 0.303, 22.948], [3.136, 5.559, 20.936], [1.947, 7.267, 18.682], [8.434, 3.807, 22.896], [8.268, 5.594, 18.875], [1.89, 5.553, 22.523], [5.994, 3.807, 22.946], [0.414, 9.055, 21.135], [0.698, 0.335, 15.292], [7.139, 5.555, 22.523], [1.889, 2.054, 22.523], [4.386, 5.594, 17.294], [7.138, 2.055, 22.523], [0.744, 3.804, 22.951], [3.185, 3.806, 22.891], [6.94, 5.587, 17.259], [4.427, 7.285, 19.282], [8.386, 2.057, 20.938], [4.958, 8.871, 14.544], [6.007, 7.563, 15.704], [3.186, 7.306, 22.894], [9.802, 7.304, 21.423], [4.553, 3.807, 21.419], [7.01, 0.017, 18.628], [9.541, 3.772, 19.274], [9.762, 3.688, 15.562], [3.027, 5.625, 18.877], [0.414, 5.554, 21.136], [1.782, 0.264, 18.936], [0.536, 5.724, 13.589], [9.468, 7.276, 19.34], [0.413, 2.054, 21.138], [5.49, 0.414, 17.269], [4.61, 8.935, 17.39], [1.49, 2.098, 17.203], [0.746, 7.304, 22.948], [1.891, 9.053, 22.522], [9.802, 3.804, 21.424], [7.024, 7.551, 18.626], [8.435, 7.306, 22.897], [8.435, 0.304, 22.895], [9.536, 0.289, 19.349], [8.451, 9.054, 18.847], [4.553, 0.307, 21.42], [0.404, 0.293, 17.379], [5.664, 9.057, 21.132], [9.478, 9.291, 17.185], [8.386, 5.558, 20.938], [3.267, 7.866, 14.844], [3.634, 10.392, 15.008], [0.31, 7.391, 17.119], [1.664, 6.711, 9.237], [8.426, 9.061, 15.19], [2.592, 6.51, 13.143], [6.542, 3.915, 15.467], [1.98, 9.42, 14.948], [6.224, 10.283, 15.461], [0.399, 8.134, 14.715], [9.454, 1.861, 17.416], [4.281, 2.146, 17.153], [8.735, 6.627, 14.801], [1.75, 4.171, 18.49], [6.472, 1.907, 14.44], [0.8, 2.488, 14.415], [5.543, 7.171, 17.474]]}, "structure_after_r2SCAN": {"cell_angstrom": [10.5, 10.5, 28.0], "elements": "Si Si O O Si O Si O O O O O Si O O O Si O O O O Si O O Si O O O O O Si O O O O O O Si O O Si O O O Si O O O O O O Si O Si O O O Si O Si Si O Si Si Si Si Si O Si O Si O O O O Hf O Hf O O Hf O O Hf Hf Hf O Hf Hf O Hf O O O O O O O O Hf Hf O O O Hf Hf O Hf O O O O O Hf O O Hf Hf O O O Hf O O O O O Hf O O O Hf Hf O O O O Hf Hf Hf O O O O O Na Na Na Na O Ta O O O O O O Na Na Ta", "tags": "1110110010101001010011110011100110001110111001110010000001111010000001102221222211111211211112222121222122122211211222111121112111222122112121211111111111111111", "positions_angstrom": [[9.957, 7.323, 11.094], [0.753, 4.488, 11.355], [9.264, 7.865, 9.74], [8.092, 8.083, 7.517], [0.198, 2.717, 8.816], [9.342, 7.328, 12.607], [3.524, 4.917, 7.542], [3.116, 3.634, 6.598], [2.246, 9.802, 10.177], [4.098, 6.416, 5.05], [3.95, 3.154, 11.102], [0.769, 2.7, 5.621], [1.504, 9.544, 11.591], [2.774, 8.664, 6.02], [2.64, 6.227, 7.183], [7.702, 1.734, 9.437], [5.498, 5.743, 5.683], [0.505, 3.93, 9.759], [1.29, 6.825, 5.095], [4.812, 10.078, 5.614], [4.613, 8.427, 9.997], [3.916, 4.725, 10.555], [2.321, 4.95, 11.3], [4.402, 0.436, 10.666], [6.309, 0.128, 5.809], [5.06, 5.32, 7.189], [5.63, 8.149, 12.512], [4.351, 6.144, 11.341], [3.206, 4.775, 9.075], [6.863, 2.955, 7.252], [2.055, 2.389, 6.577], [5.179, 2.062, 8.984], [2.392, 9.351, 12.888], [10.346, 6.828, 7.436], [1.585, 2.335, 8.136], [8.13, 5.674, 8.53], [0.422, 0.229, 11.969], [7.657, 2.521, 10.865], [6.235, 2.108, 11.518], [6.619, 6.899, 5.626], [10.323, 1.613, 11.357], [10.29, 1.456, 9.753], [6.775, 6.769, 10.526], [3.594, 10.123, 8.05], [2.75, 7.057, 5.789], [10.35, 5.837, 10.715], [5.58, 4.64, 9.778], [8.77, 1.845, 11.848], [6.418, 1.572, 5.049], [9.166, 7.465, 5.195], [7.895, 4.123, 10.672], [3.431, 10.082, 6.443], [10.021, 4.987, 5.684], [7.791, 7.989, 5.909], [2.642, 0.963, 6.079], [6.151, 4.342, 5.075], [6.517, 0.387, 7.394], [5.362, 7.409, 11.101], [0.836, 8.133, 11.227], [3.779, 9.808, 9.666], [4.895, 1.97, 10.582], [9.66, 3.036, 7.604], [7.054, 5.296, 9.816], [9.029, 7.041, 8.356], [10.364, 6.546, 5.825], [6.956, 3.012, 5.619], [6.589, 1.735, 8.279], [8.534, 3.008, 5.222], [9.867, 3.431, 6.03], [0.651, 2.855, 11.958], [10.261, 6.37, 13.63], [7.341, 9.453, 5.356], [6.443, 6.481, 22.755], [8.836, 8.23, 20.748], [3.636, -0.52, 22.703], [6.154, 2.956, 17.219], [6.114, 1.23, 20.944], [10.252, -0.523, 21.234], [6.443, -0.519, 22.756], [3.586, 8.231, 20.746], [8.739, 4.137, 15.483], [2.193, 8.436, 16.793], [7.187, 1.207, 17.079], [3.37, 1.271, 18.531], [0.517, 2.744, 17.263], [7.587, 8.23, 22.333], [9.935, 4.608, 17.124], [8.507, 1.109, 18.648], [5.001, 6.48, 21.229], [4.722, 2.968, 19.07], [3.369, 8.22, 18.539], [4.717, -0.425, 18.97], [7.495, 2.991, 18.764], [6.114, 4.73, 20.943], [3.585, 1.231, 20.746], [1.194, -0.523, 22.759], [3.585, 4.734, 20.747], [2.391, 6.431, 18.501], [8.884, 2.981, 22.708], [8.697, 4.79, 18.686], [2.339, 4.727, 22.334], [6.443, 2.981, 22.757], [0.864, 8.229, 20.946], [0.923, -0.501, 15.222], [7.588, 4.73, 22.334], [2.339, 1.228, 22.334], [4.805, 4.774, 17.061], [7.588, 1.229, 22.334], [1.193, 2.978, 22.762], [3.634, 2.98, 22.702], [7.358, 4.795, 17.068], [4.884, 6.448, 19.071], [8.835, 1.231, 20.749], [5.289, 8.236, 14.488], [6.375, 6.799, 15.485], [3.635, 6.481, 22.705], [10.251, 6.478, 21.234], [5.002, 2.981, 21.23], [7.446, -0.768, 18.498], [9.998, 2.952, 19.078], [10.324, 2.955, 15.315], [3.489, 4.796, 18.688], [0.863, 4.728, 20.947], [2.225, -0.568, 18.806], [0.457, 5.09, 12.933], [9.893, 6.455, 19.148], [0.863, 1.228, 20.949], [5.91, -0.361, 17.174], [5.005, 8.135, 17.185], [1.899, 1.23, 17.076], [1.195, 6.478, 22.758], [2.34, 8.227, 22.333], [10.251, 2.978, 21.235], [7.446, 6.765, 18.399], [8.884, 6.48, 22.708], [8.884, -0.521, 22.706], [9.991, -0.524, 19.14], [8.846, 8.234, 18.678], [5.003, -0.518, 21.231], [0.767, -0.539, 17.297], [6.114, 8.231, 20.943], [9.84, 8.445, 17.007], [8.835, 4.732, 20.749], [3.583, 7.21, 14.626], [3.945, 9.693, 15.022], [0.71, 6.579, 16.962], [1.657, 6.503, 9.358], [8.544, 8.181, 15.148], [2.76, 5.781, 13.273], [7.083, 3.086, 15.307], [2.313, 8.733, 14.798], [6.634, 9.551, 15.358], [0.876, 7.237, 14.39], [9.851, 1.085, 17.197], [4.706, 1.357, 17.011], [9.108, 5.872, 14.644], [2.213, 3.349, 18.268], [7.108, 1.08, 14.362], [1.056, 1.461, 14.088], [5.961, 6.354, 17.256]]}, "run_times": ["melt and quench of 2 cells with the learned potential PET-MAD, 64 runs (160 atoms): 1,994 to 6,026 s each on 4 vCPUs (AMD EPYC, Intel Xeon).", "r²SCAN relaxation, 127 runs (160 atoms): 106 to 1,113 s each on 16 vCPUs (AMD EPYC, Intel Xeon).", "HSE06 single point, 4 runs (160 atoms): 590 to 739 s each on 16 vCPUs (AMD EPYC, Intel Xeon)."]}